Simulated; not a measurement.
{"formula": "MoRhPd2", "space_group": "R3m", "property": "Bader charges", "method": {"name": "r²SCAN, with Bader's analysis of the density", "program": "our DFT code", "known_error": "In our tests on over 100 crystals, our DFT code's and VASP's mean charges of an element differed by 0.01 e in the median, and by about 0.3 e at most, in perchlorates, where our DFT code's match a calculation with all the electrons."}, "notes": ["Sites are numbered by element in the order of the structure's list, and are given only where an element's atoms differ by 0.05 e or more.", "A Bader charge is not an oxidation state: in a salt it's usually smaller, and in an alloy it also counts how the atoms share the space.", "Our own script averages the atoms' charges, and gives any maximum of the density on a bond between two like atoms of a non-metal or metalloid to those atoms.", "Electrons between the atoms, as in an electride, count as an atom's unless the density has a maximum there."], "values": {"mean_charges_e": {"Mo": 0.59, "Rh": -0.25, "Pd": -0.17}, "charges_of_unlike_sites_e": {"Pd1": -0.1, "Pd2": -0.24}, "mean_basin_volumes_Å3": {"Mo": 13.5, "Rh": 14.9, "Pd": 15.2}}, "structure": {"cell": {"a": 2.747, "c": 27.05}, "sites": [["Mo", "3a", 0, 0, 0], ["Rh", "3a", 0, 0, 0.2549], ["Pd", "3a", 0, 0, 0.5025], ["Pd", "3a", 0, 0, 0.7499]], "relaxed_in": "r²SCAN", "starting_structure": "a calculated one from the Alexandria database"}, "ground_state": {"method": "r²SCAN", "program": "our DFT code", "energy_above_hull_meV_per_atom": 86, "magnetic_order": "none"}, "run_times": {"this_property": ["Our DFT code, r²SCAN single point with Bader charges (4 atoms, 3,456 k-points): 38 s on 4 vCPUs (Intel Xeon)."]}}